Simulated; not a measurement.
{"material": "P4/mmm MnAl(001) on F-43m InP(100)", "family": "metals on semiconductors and insulators", "design": {"substrate": "InP", "film": "MnAl", "fit": 1}, "method": "One abrupt interface between two stoichiometric slabs in vacuum, at 0 K, with the film strained to the substrate. Indices are on the axes of each space group's standard setting. Each crystal was relaxed beforehand in r²SCAN+rVV10 in VASP. The learned potential PET-MAD ranked its faces and endings, and with D3 chose the arrangement, and but for magnetic metals and some other magnets set the film's thinning and inner displacements and each slab's far face, which DFT holds as they are. r²SCAN+rVV10 in our DFT code (PAW, 480 eV, dipole correction) relaxed up to 6 Å on each side of the interface, and the same atoms of each slab alone, for up to three pairs of endings. The values are those of the pair with the highest work of separation less the cost of its two cuts, which is the potential's less what the bare slabs gain in DFT. Band edges are those of the unstrained bulk crystals in HSE06, plus any spin–orbit shift from r²SCAN in VASP, lined up by the atoms' potentials in each slab's middle, and followed to the interface along any field there.", "check_against_measurements": {"summary": "The barriers were compared with published measurements on 249 pairs, whatever face was measured and with a pair's two barriers related by its measured gap, and were 0.45 eV off for electrons and 0.53 for holes (root mean square), with the largest misses on wide gaps. Their differences between two substrates under one metal beat predicting none, though for electrons only narrowly without the gaps of over 5 eV, but those between two metals on one substrate didn't: they were 0.44 eV off against 0.38, though 70% of those measured at 0.2 eV or more had the right sign. The works were compared with those of 62 pairs, mostly from liquid drops on ceramics or glass and then raised by 28% (the median by which the solid metals' calculated surface energies exceed their liquids' measured surface tensions), and were 0.76 J/m² too high on average, most of all on nitrides, SiC and diamond, and their differences were worse than predicting none (1.04 against 0.54 J/m²). The dipole is unchecked. Where two metals' barriers were calculated to differ by 0.65 eV or more, the measured difference was typically a third of that, so a ranking of metals is the calculation's, and may not hold in real contacts. The 25 electron barriers that were calculated at 0.6 eV or less, with 1.5 eV or more for holes, were 0.5 eV too low on average. About a fifth of the library was added after this comparison: most of its magnets, ordered alloys and semimetals, every crystal of over 24 atoms, and those with Pr, Nd or a noble gas. Eleven electron barriers with those metals, seven of them Cr's, were then 0.77 eV off, or 0.43 without Cr on BN, which was 2.2 eV too low. Three more were stopped unfinished.", "properties": {"electron barrier": {"bar": "missed, with an error in a change of substrate of 0.63 eV, against a bar of 0.40 and 1.31 for predicting no change", "least_change_taken_as_resolved": "0.65 eV"}, "hole barrier": {"bar": "missed, with an error in a change of substrate of 0.80 eV, against a bar of 0.40 and 1.71 for predicting no change", "least_change_taken_as_resolved": "0.8 eV"}}, "failed": {"a barrier's change between two metals on one substrate": "an error of 0.44 eV, against a bar of 0.40 and 0.38 for predicting no change", "work of separation": "an error in a change of 1.04 J/m², against a bar of 0.45 and 0.54 for predicting no change"}}, "known_limit": "Against measurements of liquid metals on crystals with a gap, this method's works of separation did worse than predicting no change. They are those of ideal, clean faces, and can be many times the measured ones, above all on diamond, SiC and nitrides. Our DFT code often warns that a k-mesh, which is shifted off Γ, lacks the crystal's symmetry. For 107 bulk crystals with that warning, the HSE06 gaps were within 0.1 eV of VASP's. Its effect on the slabs is untested.", "warnings": ["r²SCAN often makes a magnetic metal's moments too large, as it may MnAl's.", "Nothing tests how far the two crystals would react in time, or whether this interface could be grown. Other faces, endings or oxygen contents can give very different values."], "caution": "Some of these results are doubtful; see the notes after them.", "substrate": {"formula": "InP", "space_group": "F-43m", "lattice_lengths_A": [5.886, 5.886, 5.886], "face": "(100)", "cells_in_the_ending": 2, "outer_planes_before_relaxing": "In, P₂ at 1.5 Å, In₂ at 2.9 Å", "on_the_relaxed_bare_face": "each element's outermost atom lies at a depth of 0.0 Å for In and 0.3 Å for P", "hse06_gap_eV": 1.38, "r2scan_rvv10_gap_without_spin_orbit_coupling_eV": 1.06, "spin_orbit_coupling_included": true, "bare_ionisation_energy_eV": 5.14, "bare_electron_affinity_eV": 3.76}, "film": {"formula": "MnAl", "space_group": "P4/mmm", "lattice_lengths_A": [2.79, 2.79, 3.52], "face": "(001)", "cells_in_the_ending": 1, "outer_planes_before_relaxing": "Mn, Al at 1.8 Å", "on_the_relaxed_bare_face": "each element's outermost atom lies at a depth of 0.0 Å for Mn and 1.8 Å for Al", "note": "The lattice lengths are the unstrained crystal's, and the bare levels the strained film's.", "bare_work_function_eV": 3.83}, "fit": "9 cells of MnAl(001) on 4 of InP(100), with [010] along [01-1], in 69.3 Å² and 136 atoms; the film is strained by −0.6% and −0.6% in the plane and +0.6% along its normal", "values": {"electron_barrier_eV": 0.35, "hole_barrier_eV": 1.03, "work_of_separation_J_per_m2": 2.34, "shortest_distance_across_A": 2.34, "interface_dipole_eV": -0.29}, "standard_errors": {}, "definitions": {"electron_barrier_eV": "The substrate's conduction edge less the Fermi level.", "hole_barrier_eV": "The Fermi level less the substrate's valence edge.", "work_of_separation_J_per_m2": "The energy to part the interface into two relaxed slabs, with the film still strained.", "shortest_distance_across_A": "The shortest distance between an atom of the substrate and one of the film.", "interface_dipole_eV": "How far joining raises the film's levels against the substrate's, from where a common vacuum level puts them."}, "search": ["the learned potential PET-MAD, with D3's dispersion, relaxed 32 placings of 4 pairs of endings, and has a work of separation of 4.04 J/m² for this one", "InP(100) is made neutral by a partly filled outer plane, and ends, before relaxing and in 2 cells of its face, in In, P₂ at 1.5 Å, In₂ at 2.9 Å", "MnAl ends, before relaxing and in one cell of its face, in Mn, Al at 1.8 Å", "the potential has no spin, and was given Cr in place of Mn", "in the search, magnetic MnAl kept its bulk's structure throughout"], "other_endings": ["in the same DFT with InP ending in P, In₂ at 1.5 Å, P₂ at 2.9 Å, which ranks 0.11 J/m² behind: electron barrier 0.68 eV, hole barrier 0.70 eV, dipole −0.96 eV and work of separation 2.56 J/m², with a bare ionisation energy of 5.49 eV for InP and Mn–P nearest across (its joined cell's furthest atom, of P, moved 1.38 Å; less sure, for a field in a slab, states deep in a bare slab's gap, a rearranged joined cell, a rearranged bare slab and the start of a reaction or of mixing)"], "bonding": "shortest distance across 2.34 Å (Mn–P, the film's atom first); contacts within 1.17 times their covalent radii and 0.7 Å of both atoms' shortest: Mn–P 23.1 per nm² at 2.34–2.46 Å, Mn–In 17.3 per nm² at 2.74–2.99 Å", "magnetism": ["bulk MnAl is antiferromagnetic, with 3.1 µB on Mn, which came lowest from 6 collinear starts in VASP's r²SCAN before it was relaxed, by 30 meV for each magnetic atom; longer and non-collinear orders weren't tried, and the real crystal's may differ", "in our DFT code's spheres, which differ from VASP's, its magnetic atoms nearest the interface have 2.9 to 3.2 µB on Mn, against 3.8 µB on Mn at the bare face; inside the slab they have 3.0 to 3.1 µB on Mn", "MnAl's cells are counted as magnetic ones, and its slab's moments needn't cancel", "with spins started as in the bulk, the joined cell has −1.1 µB, and its parts 8.3"], "moments_of_the_structures_atoms_bohr_magnetons": [0.0, 0.0, 0.0, 0.0, 0.0, 0.0, 0.0, -0.0, 0.0, 0.0, 0.0, -0.0, 0.0, -0.0, -0.0, 0.0, -0.0, -0.0, 0.0, 0.0, 0.0, 0.0, 0.0, -0.0, 0.0, 0.0, -0.01, -0.01, -0.01, -0.13, -0.1, -0.02, -0.0, 0.0, 0.0, 0.0, 0.0, -0.0, -0.0, 0.0, -0.0, -0.0, 0.0, 0.0, 0.0, 0.0, 0.0, -0.0, 0.0, -0.0, 0.0, -0.0, 0.0, -0.0, -0.0, 0.0, -0.0, -0.01, 0.01, 0.0, -0.02, -0.09, -0.12, -0.03, 0.02, -3.08, -0.0, 3.06, -0.0, -3.13, -0.01, 3.02, 0.02, -3.07, -0.0, 3.06, -0.0, -3.14, -0.01, 3.21, 0.02, -3.07, -0.0, 3.06, -0.0, -3.13, -0.02, 3.13, 0.02, -3.07, -0.01, 3.06, -0.0, -3.12, -0.0, 3.03, 0.02, -3.09, -0.0, 3.06, -0.01, -3.1, -0.0, 3.07, 0.02, -3.08, -0.01, 3.06, -0.01, -3.12, -0.01, 3.15, 0.02, -3.07, -0.01, 3.06, -0.0, -3.13, -0.01, 3.07, 0.02, -3.08, -0.01, 3.06, -0.0, -3.15, -0.0, 3.11, 0.02, -3.09, -0.0, 3.05, -0.0, -3.11, -0.0, 2.93], "structure": {"cell_A": [[0.0, 8.324, 0.0], [-8.324, 0.0, 0.0], [0.0, 0.0, 48.0]], "symbols": "In P P In In P P In In P P In In P P In In P P In In P P In In P P In In P P In In P P In In P P In In P P In In P P In In P P In In P P In In P P In In P P In Al Mn Al Mn Al Mn Al Mn Al Mn Al Mn Al Mn Al Mn Al Mn Al Mn Al Mn Al Mn Al Mn Al Mn Al Mn Al Mn Al Mn Al Mn Al Mn Al Mn Al Mn Al Mn Al Mn Al Mn Al Mn Al Mn Al Mn Al Mn Al Mn Al Mn Al Mn Al Mn Al Mn Al Mn Al Mn Al Mn", "substrate_atoms": 64, "positions_from_the_learned_potential_A": [[-0.0, 0.0, 6.57], [-8.32, 5.95, 6.78], [-8.32, 2.39, 6.78], [-6.24, 2.08, 8.33], [-2.08, 2.08, 8.33], [-2.09, 4.16, 9.82], [-6.24, 4.16, 9.82], [-0.0, 0.0, 11.28], [0.0, 4.16, 11.28], [-0.0, 6.24, 12.75], [0.0, 2.08, 12.75], [-6.24, 2.08, 14.23], [-2.08, 2.08, 14.23], [-2.08, 4.16, 15.7], [-6.24, 4.16, 15.7], [-0.0, 0.0, 17.17], [0.0, 4.16, 17.17], [-0.0, 6.24, 18.64], [0.0, 2.08, 18.64], [-6.24, 2.08, 20.11], [-2.08, 2.08, 20.11], [-2.08, 4.16, 21.58], [-6.24, 4.16, 21.58], [-0.0, 0.0, 23.05], [0.0, 4.16, 23.05], [-7.8, 6.22, 24.44], [-0.55, 2.03, 24.48], [-6.58, 2.62, 25.36], [-4.57, 7.19, 26.89], [-1.16, 4.51, 27.8], [-4.02, 4.51, 27.96], [-6.77, 5.0, 26.8], [-4.16, 4.17, 6.57], [-4.16, 1.78, 6.78], [-4.16, 6.55, 6.78], [-2.08, 6.24, 8.33], [-6.25, 6.24, 8.33], [-6.25, 8.32, 9.82], [-2.07, 8.32, 9.82], [-4.16, 4.16, 11.28], [-4.16, 0.0, 11.28], [-4.16, 2.08, 12.75], [-4.16, 6.24, 12.75], [-2.08, 6.24, 14.23], [-6.24, 6.24, 14.23], [-6.24, 0.0, 15.7], [-2.08, 0.0, 15.7], [-4.16, 4.16, 17.17], [-4.16, 0.0, 17.17], [-4.16, 2.08, 18.64], [-4.16, 6.24, 18.64], [-2.08, 6.24, 20.11], [-6.24, 6.24, 20.11], [-6.24, 0.0, 21.58], [-2.08, 0.0, 21.58], [-4.16, 4.16, 23.05], [-4.16, 0.0, 23.05], [-4.29, 2.07, 24.51], [-3.95, 6.29, 24.59], [-1.65, 6.0, 25.63], [-1.09, 1.73, 26.96], [-6.74, 1.72, 27.84], [-1.17, 7.32, 27.82], [-3.95, 1.75, 27.01], [-1.2, 7.29, 41.43], [-2.59, 5.9, 39.66], [-1.2, 7.29, 37.89], [-2.59, 5.9, 36.12], [-1.2, 7.29, 34.35], [-2.59, 5.9, 32.57], [-1.2, 7.29, 30.8], [-2.59, 5.9, 29.03], [-1.2, 1.74, 41.43], [-2.59, 0.35, 39.66], [-1.2, 1.74, 37.89], [-2.59, 0.35, 36.12], [-1.2, 1.74, 34.35], [-2.59, 0.35, 32.57], [-1.2, 1.74, 30.8], [-2.59, 0.35, 29.03], [-1.2, 4.51, 41.43], [-2.59, 3.12, 39.66], [-1.2, 4.51, 37.89], [-2.59, 3.12, 36.12], [-1.2, 4.51, 34.35], [-2.59, 3.12, 32.57], [-1.2, 4.51, 30.8], [-2.59, 3.12, 29.03], [-6.75, 7.29, 41.43], [-8.14, 5.9, 39.66], [-6.75, 7.29, 37.89], [-8.14, 5.9, 36.12], [-6.75, 7.29, 34.35], [-8.14, 5.9, 32.57], [-6.75, 7.29, 30.8], [-8.14, 5.9, 29.03], [-6.75, 1.74, 41.43], [-8.14, 0.35, 39.66], [-6.75, 1.74, 37.89], [-8.14, 0.35, 36.12], [-6.75, 1.74, 34.35], [-8.14, 0.35, 32.57], [-6.75, 1.74, 30.8], [-8.14, 0.35, 29.03], [-6.75, 4.51, 41.43], [-8.14, 3.12, 39.66], [-6.75, 4.51, 37.89], [-8.14, 3.12, 36.12], [-6.75, 4.51, 34.35], [-8.14, 3.12, 32.57], [-6.75, 4.51, 30.8], [-8.14, 3.12, 29.03], [-3.98, 7.29, 41.43], [-5.36, 5.9, 39.66], [-3.98, 7.29, 37.89], [-5.36, 5.9, 36.12], [-3.98, 7.29, 34.35], [-5.36, 5.9, 32.57], [-3.98, 7.29, 30.8], [-5.36, 5.9, 29.03], [-3.98, 1.74, 41.43], [-5.36, 0.35, 39.66], [-3.98, 1.74, 37.89], [-5.36, 0.35, 36.12], [-3.98, 1.74, 34.35], [-5.36, 0.35, 32.57], [-3.98, 1.74, 30.8], [-5.36, 0.35, 29.03], [-3.98, 4.51, 41.43], [-5.36, 3.12, 39.66], [-3.98, 4.51, 37.89], [-5.36, 3.12, 36.12], [-3.98, 4.51, 34.35], [-5.36, 3.12, 32.57], [-3.98, 4.51, 30.8], [-5.36, 3.12, 29.03]], "relaxed_positions_A": [[-0.0, 0.0, 6.57], [-8.32, 5.95, 6.78], [-8.32, 2.39, 6.78], [-6.24, 2.08, 8.33], [-2.08, 2.08, 8.33], [-2.09, 4.16, 9.82], [-6.24, 4.16, 9.82], [0.0, 0.0, 11.28], [0.0, 4.16, 11.28], [0.0, 6.24, 12.75], [0.0, 2.08, 12.75], [-6.24, 2.08, 14.23], [-2.08, 2.08, 14.23], [-2.08, 4.16, 15.7], [-6.24, 4.16, 15.7], [0.0, 0.0, 17.17], [0.0, 4.16, 17.17], [0.0, 6.24, 18.64], [0.0, 2.08, 18.64], [-6.24, 2.08, 20.11], [-2.08, 2.08, 20.11], [-2.08, 4.16, 21.58], [-6.24, 4.16, 21.58], [0.0, 0.0, 23.05], [0.0, 4.16, 23.05], [-7.82, 6.24, 24.45], [-0.5, 2.03, 24.49], [-6.52, 2.6, 25.37], [-4.77, 7.14, 26.93], [-1.07, 4.41, 27.7], [-4.11, 4.4, 27.87], [-6.81, 4.98, 26.8], [-4.16, 4.17, 6.57], [-4.16, 1.78, 6.78], [-4.16, 6.55, 6.78], [-2.08, 6.24, 8.33], [-6.25, 6.24, 8.33], [-6.25, 8.32, 9.82], [-2.07, 8.32, 9.82], [-4.16, 4.16, 11.28], [-4.16, 0.0, 11.28], [-4.16, 2.08, 12.75], [-4.16, 6.24, 12.75], [-2.08, 6.24, 14.23], [-6.24, 6.24, 14.23], [-6.24, 0.0, 15.7], [-2.08, 0.0, 15.7], [-4.16, 4.16, 17.17], [-4.16, 0.0, 17.17], [-4.16, 2.08, 18.64], [-4.16, 6.24, 18.64], [-2.08, 6.24, 20.11], [-6.24, 6.24, 20.11], [-6.24, 0.0, 21.58], [-2.08, 0.0, 21.58], [-4.16, 4.16, 23.05], [-4.16, 0.0, 23.05], [-4.21, 2.07, 24.54], [-4.01, 6.28, 24.59], [-1.69, 6.06, 25.6], [-1.03, 1.68, 27.03], [-6.69, 1.66, 27.85], [-1.17, 7.3, 27.84], [-3.92, 1.67, 27.09], [-1.2, 7.21, 41.67], [-2.58, 5.82, 39.9], [-1.2, 7.21, 38.12], [-2.58, 5.82, 36.35], [-1.2, 7.21, 34.58], [-2.59, 5.82, 32.79], [-1.21, 7.21, 31.0], [-2.56, 5.77, 29.09], [-1.2, 1.66, 41.67], [-2.58, 0.27, 39.9], [-1.2, 1.66, 38.12], [-2.58, 0.27, 36.35], [-1.2, 1.66, 34.58], [-2.59, 0.27, 32.79], [-1.2, 1.67, 30.99], [-2.58, 0.3, 29.17], [-1.2, 4.43, 41.67], [-2.58, 3.05, 39.9], [-1.2, 4.43, 38.12], [-2.58, 3.05, 36.35], [-1.2, 4.43, 34.58], [-2.58, 3.05, 32.8], [-1.2, 4.44, 31.02], [-2.54, 3.09, 29.16], [-6.75, 7.21, 41.67], [-8.13, 5.82, 39.9], [-6.75, 7.21, 38.12], [-8.13, 5.82, 36.35], [-6.75, 7.21, 34.58], [-8.13, 5.82, 32.79], [-6.75, 7.2, 30.98], [-8.17, 5.84, 29.19], [-6.75, 1.66, 41.67], [-8.13, 0.27, 39.9], [-6.75, 1.66, 38.12], [-8.13, 0.27, 36.35], [-6.75, 1.66, 34.58], [-8.13, 0.27, 32.78], [-6.75, 1.65, 31.05], [-8.1, 0.29, 29.24], [-6.75, 4.43, 41.67], [-8.13, 3.05, 39.9], [-6.75, 4.43, 38.12], [-8.13, 3.05, 36.35], [-6.75, 4.43, 34.58], [-8.14, 3.05, 32.79], [-6.76, 4.45, 31.01], [-8.1, 3.06, 29.26], [-3.97, 7.21, 41.67], [-5.36, 5.82, 39.9], [-3.97, 7.21, 38.12], [-5.36, 5.82, 36.35], [-3.97, 7.21, 34.58], [-5.36, 5.83, 32.79], [-3.96, 7.19, 30.95], [-5.42, 5.78, 29.22], [-3.97, 1.66, 41.67], [-5.36, 0.27, 39.9], [-3.97, 1.66, 38.12], [-5.36, 0.27, 36.35], [-3.97, 1.66, 34.58], [-5.35, 0.26, 32.79], [-3.95, 1.66, 30.98], [-5.35, 0.26, 29.22], [-3.97, 4.43, 41.67], [-5.36, 3.05, 39.9], [-3.97, 4.43, 38.12], [-5.36, 3.05, 36.35], [-3.97, 4.43, 34.58], [-5.35, 3.05, 32.77], [-3.96, 4.44, 31.0], [-5.39, 3.03, 29.31]], "largest_force_eV_per_A": 0.045}, "notes_on_the_results": {"warnings": ["InP's bare levels, and so the dipole, are those of its partly filled plane, and may be far from a real surface's. So may the line-up, where the crystals hardly bond.", "The MnAl that is made as a ferromagnet has extra Mn (Fang et al., Sci. Rep. 8, 2525), which this crystal lacks.", "The joined cell has rearranged, moving an atom of In in InP by 2.7 Å, and another search could end elsewhere.", "The crystals have begun to react or mix, and the values include that. These atoms have lost at least half of their shortest bonds to their own crystal, and are bonded to the other: 1 In of InP (from P to Mn)."]}, "run_times": ["structure search with the learned potential PET-MAD and D3 (136 atoms): 285 s on 16 vCPUs (Intel Xeon).", "r²SCAN+rVV10 potentials and edges of a bulk crystal in our DFT code (2 atoms): 13 s on 16 vCPUs (Intel Xeon).", "HSE06 band edges of a bulk crystal in our DFT code (2 atoms): 19 s on 16 vCPUs (Intel Xeon).", "r²SCAN+rVV10 relaxation of a slab in our DFT code, 5 runs (64 to 136 atoms): 31 to 1,923 s each on 16 vCPUs (AMD EPYC, Intel Xeon).", "r²SCAN+rVV10 single point of a slab in our DFT code, 2 runs (136 atoms): 317 to 373 s each on 60 vCPUs (AMD EPYC, Intel Xeon).", "r²SCAN+rVV10 single point of a slab in our DFT code, 3 runs (64 to 72 atoms): 21 to 92 s each on 16 vCPUs (Intel Xeon)."]}